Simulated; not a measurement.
{"formula": "Ba3CrZr2O9", "space_group": "C2/m", "property": "orbital make-up of the electronic states", "method": {"name": "r²SCAN+U (U = 1 eV on Cr), with Löwdin's projections of the states", "program": "our DFT code", "known_error": "In our tests on eleven compounds of Cr to Ni, VASP's U, which acts on other orbitals than our DFT code's, gave the d states 1 to 9 points more of the valence edge, in one made the lowest empty state another band's, and moved the d states' centre up by up to 0.4 eV and the anion's p down by up to 0.6 in the five where those were compared, while another choice of orbitals often changes a share by 10 to 60% of itself."}, "notes": ["Our DFT code projects the states on free atoms' orbitals, made orthogonal by Löwdin's method, and our own script averages over energy, so counts and shares are approximate.", "A shell's centre is the mean energy of the middle 80% of its filled states, over all its element's atoms, and its marks are the means around their 10% and 90% points. Its count includes its share of the bonds, so a formally empty shell has one too.", "What a shell has below the lowest energy that is counted, as in the 2s bands of N, O and F, is left out, so its count can be short.", "Energies are from the valence-band top, and states are counted down to −12 eV, or −17 for Ba 5p. A shell may have gaps between its marks, so its centre is a mean and needn't be a level. Weight in a distant band can pull a mark far out, and the centre too.", "The U lowers the filled states of the shell that it acts on and raises the empty ones, so these figures depend on its size.", "The shares of the highest filled and the lowest empty state are means over any states that are degenerate with them. Those within 0.3 eV can differ, since a flatter band nearby can outweigh that state.", "The rest of the states lies in shells that aren't named, such as most elements' outer s, or in no orbital, as between the atoms. Most metals' empty p shells aren't projected on, so their neighbours' counts and shares take in part of that weight.", "The empty d shell of Ba is projected on for the shares, and not for the counts.", "The d shell of Ba is wide enough to take in part of the neighbours' states, so its weight in the filled states can be too high.", "These states are calculated without spin–orbit coupling, which would split Ba 5p.", "The remaining notes are on the crystal's structure and ground state.", "r²SCAN+U can choose the wrong magnetic order, or give one to a crystal that really has none.", "With a U, an order of the d orbitals can distort a crystal far more than it really does."], "caution": "The crystal's structure or ground state is in some doubt; see the notes after the results.", "structure": {"cell": {"a": 10.088, "b": 5.779, "c": 7.115, "beta": 90.6}, "sites": [["Ba", "2a", 0, 0, 0], ["Ba", "4i", 0.3329, 0, 0.6635], ["Cr", "2c", 0, 0, 0.5], ["Zr", "4i", 0.3328, 0, 0.1752], ["O", "2b", 0, 0.5, 0], ["O", "4e", 0.25, 0.25, 0], ["O", "4i", 0.1642, 0, 0.3407], ["O", "8j", 0.0775, 0.2366, 0.6567]], "relaxed_in": "r²SCAN+U (U = 1 eV on Cr)", "starting_structure": "a calculated one from the Alexandria database"}, "values": {"filled_shells": {"Ba 5p": {"electrons_per_atom": 5.9, "centre_eV": -10.68, "lower_mark_eV": -11.0, "upper_mark_eV": -9.4}, "Cr 3d": {"electrons_per_atom": 3.9, "centre_eV": -2.85, "lower_mark_eV": -4.3, "upper_mark_eV": -0.1}, "Zr 4d": {"electrons_per_atom": 1.9, "centre_eV": -3.17, "lower_mark_eV": -5.3, "upper_mark_eV": -1.7}, "O 2p": {"electrons_per_atom": 5.1, "centre_eV": -2.16, "lower_mark_eV": -4.0, "upper_mark_eV": -0.7}}, "shares_within_0.3_eV_of_the_valence_band_top_percent": {"O 2p": 51, "Cr 3d": 40, "Ba 5d": 3, "Zr 4d": 2, "the rest": 3}, "shares_within_0.3_eV_of_the_conduction_band_bottom_percent": {"Cr 3d": 66, "O 2p": 22, "Zr 4d": 6, "Ba 5d": 3, "the rest": 3}, "shares_of_the_highest_filled_state_percent": {"O 2p": 54, "Cr 3d": 39, "Ba 5d": 3, "Zr 4d": 1, "the rest": 3}, "shares_of_the_lowest_empty_state_percent": {"Cr 3d": 67, "O 2p": 15, "Zr 4d": 11, "Ba 5d": 3, "the rest": 3}}, "ground_state": {"method": "r²SCAN+U", "program": "our DFT code", "energy_above_hull_meV_per_atom": 34, "magnetic_order": "antiferromagnetic"}, "notes_on_the_results": {"notes": ["The highest energy at which Ba 5p holds most of the states is −10.35 eV, and the next band begins 5.60 eV above that.", "The remaining notes are on the crystal's structure and ground state.", "The crystal's relaxation began in space group P-3m1 with 15 atoms in the primitive cell, and didn't keep that symmetry.", "The electrons with a U may settle in several states, and this is the lowest that a search found in this cell.", "In our tests on oxides of tetravalent or pentavalent Cr, so narrow a gap in r²SCAN with a U was typically a quarter of HSE06's. So it may be several times too narrow, though the only one that we could set against measurement was too wide."]}, "run_times": {"this_property": ["Our DFT code, r²SCAN+U single point with density of states, 2 runs (30 atoms, 6×6×6 k-mesh, 11×11×11 k-mesh for the density of states, spin-polarised): 3.7 to 4.2 min each on 16 vCPUs (AMD EPYC).", "Of these, the runs added for the analysis of the shells (methods run: r²SCAN+U) used 60 vCPU-minutes.", "Of these, the runs added for the analysis of the band edges (methods run: r²SCAN+U) used 67 vCPU-minutes.", "A calculation may also rest on runs that weren't added for it."]}}